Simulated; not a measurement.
{"formula": "Si0.933Sn0.067", "space_group": "Fd-3m", "property": "random alloy", "of": {"alloy": "Si1-xSnx", "x": 0.067}, "method": {"name": "r²SCAN on a special quasirandom cell of 90 atoms, at 0 K and without the entropy of mixing; the gap is HSE06's without spin–orbit coupling, self-consistent on one k-point, plus what a dense mesh adds in the end members, and with degenerate band edges averaged", "program": "The DFT code, and icet 4.0 for the arrangement", "known_error": "In our tests on 14 alloys of tetrahedral semiconductors, the gap (with spin–orbit coupling, where that was calculated) was on average 0.2 eV narrower than the measured one (mostly at low temperature)."}, "notes": ["The cell holds only 6 Sn atoms, so it is a rough stand-in for a random alloy.", "The distances are means over each shared site's 4 nearest atoms.", "Our list of phases has no other structure of this formula, so none was compared.", "Coordinates of k are in the reciprocal axes of the conventional cell."], "structure": {"origin_choice": 2, "cell": {"a": 5.515}, "sites": [[{"Si": 0.933, "Sn": 0.067}, "8a", 0.125, 0.125, 0.125]], "relaxed_in": "r²SCAN", "starting_structure": "one between the relaxed Si and Sn, both begun in the structure of Si, which is a measured one from the Crystallography Open Database"}, "values": {"band_gap_eV": 1.08, "band_gap_with_spin_orbit_eV": 1.04, "gap_type": "indirect", "valence_top_at": "Γ", "conduction_bottom_at": "near k = (0.86, 0, 0)", "bowing_at_this_x_eV": null, "end_members_gaps_in_this_structure_eV": {"Si": 1.14}, "mixing_energy_meV_per_atom": 38.2, "interaction_parameter_eV_per_shared_site": 0.615, "formation_energy_eV_per_atom": 0.038, "density_g_per_cm3": 2.7, "volume_Å3_per_atom": 20.97, "volume_above_vegards_law_percent": -0.2, "mean_nearest_neighbour_distances_Å": {"Si–Si": 2.37, "Si–Sn": 2.54, "Sn–Sn": 2.72}}, "ground_state": {"method": "r²SCAN", "program": "dft", "energy_above_hull_meV_per_atom": 38}, "notes_on_the_results": {"notes": ["The gap with spin–orbit coupling is HSE06's, less the 0.04 eV that the coupling takes from r²SCAN's gap in this cell.", "The bowing has no value, since Sn has no gap in this structure.", "The structure is the supercell's average, in Si's symmetry, and the atoms lie up to 0.28 Å from its sites. A learned potential took the relaxation's first steps, and DFT finished it.", "The formation energy is relative to diamond Si and grey Sn."]}, "run_times": {"this_property": ["r²SCAN single point, 5 runs (2 atoms): from 1 s (6×6×6 k-mesh, spin-polarised) to 7 s (360 k-points) on 4 vCPUs (Intel Xeon), summing to 17 s.", "r²SCAN relaxation, 3 runs (2 atoms): from 2 s (432 k-points, 3 steps) to 11 s (11×11×11 k-mesh, 4 steps) on 4 vCPUs, summing to 22 s.", "r²SCAN relaxation (90 atoms, 2×2×2 k-mesh, 4 steps): 1.9 min on 16 vCPUs (AMD EPYC).", "r²SCAN single point with band energies, 7 runs (2 atoms): from 1 s (8×8×8 k-mesh, bands at 109 k-points) to 11 s (9×9×9 k-mesh, bands at 332 k-points) on 4 vCPUs, summing to 26 s.", "r²SCAN single point with band energies (90 atoms, 1 k-point, bands at 4 k-points): 79 s on 16 vCPUs (Intel Xeon).", "The learned potential PET-MAD, first guess at the structure, which DFT may not use (2 atoms): 12 s on 4 vCPUs (Intel Xeon).", "The learned potential PET-MAD, relaxations of the shaken end members, with the choice of their supercell (90 atoms): 43 s on 4 vCPUs (Intel Xeon).", "HSE06 single point with band energies, 3 runs (2 atoms, bands at 3 k-points): from 6 s (7×7×7 k-mesh) to 26 s (45 k-points) on 16 vCPUs, summing to 44 s.", "icet and the learned potential PET-MAD, search for a special quasirandom structure, and its relaxation to start DFT from (90 atoms): 69 s on 4 vCPUs (AMD EPYC).", "r²SCAN+SOC single point with band energies (2 atoms, 45 k-points, bands at 3 k-points): 5 s on 4 vCPUs (Intel Xeon).", "r²SCAN+SOC single point with band energies (90 atoms, 1 k-point, bands at 2 k-points): 10 min on 16 vCPUs (Intel Xeon).", "HSE06 single point with unfolded bands (90 atoms, 1 k-point, bands at 2 k-points): 3.4 min on 16 vCPUs (AMD EPYC).", "Together these used 4.9 vCPU-hours.", "Its runs, timed or not, include those on its pure end members."]}}